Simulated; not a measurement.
{"formula": "Ca5Si2N6", "space_group": "C2/c", "property": "lattice thermal conductivity", "of": {"temperature_K": 300}, "method": {"name": "the phonons' Boltzmann equation with three-phonon, four-phonon and isotope scattering, and wave-like tunnelling between branches, on forces from r²SCAN", "program": "The DFT code, phono3py 4.13 and FourPhonon 1.3, with our own scripts for the force constants", "known_error": "In our test of r²SCAN near 300 K on 44 crystals that are bonded in three dimensions, it lay typically 13% above single crystals' measured values and 50% above polycrystals', and one in ten was off by a factor of 2."}, "notes": ["The crystal is taken as perfectly ordered, and any mixing of its elements on one kind of site, as in a solid solution, would usually lower the conductivity, and greatly if their masses differ widely.", "The conductivity is a mean over directions, for the perfect lattice as it is at 0 K, whether or not that survives to this temperature.", "The force constants were fitted to the forces in 70 randomly displaced supercells, with Born charges found by perturbation theory with r²SCAN.", "The strongest bonds set the cubic forces' share, which says little of a loosely held atom.", "The carriers' medians are weighted by the heat that each mode carries, and that of the free path needn't be the product of the other two. These medians follow whichever modes still carry the heat, so more scattering can raise them.", "Branches are counted from the lowest at each wavevector.", "The phonons' mesh has 210 wavevectors, and a listed mode's share of the heat is that of all its equivalent wavevectors together. The modes nearest Γ also stand for the longer waves that the mesh misses, so their shares, and those of the lowest frequencies, depend on the mesh. The four-phonon rates are sampled at random, so the lifetime and share of a mode that is scattered mostly that way can be far off.", "Tunnelling between branches is in the conductivity, and is left out of the shares of the heat and of the medians.", "An element's sites are numbered in the order in which the structure lists them.", "Wavevectors q are in the reciprocal axes of the conventional cell.", "The remaining notes are on the crystal's structure and ground state.", "The gap in r²SCAN is typically 20 to 30% too narrow, by our tests."], "values": {"conductivity_W_per_m_K": 2.3, "conductivity_by_axis_W_per_m_K": {"a": 2.8, "b": 2.0, "c": 2.3}, "isotopically_pure_conductivity_W_per_m_K": 2.4, "conductivity_in_100_nm_grains_W_per_m_K": 2.1, "conductivity_by_axis_within_one_100_nm_grain_W_per_m_K": {"a": 2.5, "b": 1.9, "c": 2.0}, "frequency_below_which_heat_is_carried_in_100_nm_grains_cm-1": {"50%": 127, "90%": 411}, "percent_of_heat_by_the_lowest_three_branches_in_100_nm_grains": 33, "lattice_thermal_diffusivity_mm2_per_s": 1.1, "isochoric_heat_capacity_MJ_per_m3_K": 2.16, "heat_carriers": {"median_free_path_nm": 3.4, "median_speed_km_per_s": 2.4, "median_lifetime_ps": 1.6, "percent_of_heat_capacity_that_carries_half_the_heat": 3.2}, "frequency_below_which_heat_is_carried_cm-1": {"50%": 103, "90%": 378}, "percent_of_heat_by_frequency_cm-1": {"0 to 100": 48, "100 to 200": 25, "200 to 300": 13, "300 to 400": 5, "400 to 500": 3, "500 to 600": 0, "600 to 700": 2, "over 700": 4}, "percent_of_heat_by_branch": {"1": 13, "2": 16, "3": 10, "4": 3, "5": 7, "6": 2, "7 to 78": 49}, "modes_that_carry_the_most_heat": [{"branch": 1, "at": "q = (0, 0, 1/3)", "equivalent_wavevectors": 2, "frequency_cm-1": 37, "speed_km_per_s": 4.0, "lifetime_ps": 16, "percent_of_heat": 3.4}, {"branch": 2, "at": "q = (1/5, 0, 0)", "equivalent_wavevectors": 2, "frequency_cm-1": 29, "speed_km_per_s": 4.1, "lifetime_ps": 21, "percent_of_heat": 3.3}, {"branch": 3, "at": "q = (1/5, 0, 0)", "equivalent_wavevectors": 2, "frequency_cm-1": 53, "speed_km_per_s": 7.4, "lifetime_ps": 5.8, "percent_of_heat": 3.0}, {"branch": 2, "at": "q = (0, 1/7, 0)", "equivalent_wavevectors": 2, "frequency_cm-1": 36, "speed_km_per_s": 4.4, "lifetime_ps": 12, "percent_of_heat": 2.8}, {"branch": 2, "at": "q = (0, 0, 1/3)", "equivalent_wavevectors": 2, "frequency_cm-1": 37, "speed_km_per_s": 4.0, "lifetime_ps": 11, "percent_of_heat": 2.4}, {"branch": 5, "at": "q = (1/5, 0, −1/3)", "equivalent_wavevectors": 2, "frequency_cm-1": 85, "speed_km_per_s": 6.1, "lifetime_ps": 5.3, "percent_of_heat": 2.4}, {"branch": 3, "at": "q = (0, 1/7, 0)", "equivalent_wavevectors": 2, "frequency_cm-1": 52, "speed_km_per_s": 6.3, "lifetime_ps": 4.8, "percent_of_heat": 2.2}, {"branch": 1, "at": "q = (1/5, 0, 0)", "equivalent_wavevectors": 2, "frequency_cm-1": 28, "speed_km_per_s": 4.1, "lifetime_ps": 14, "percent_of_heat": 2.2}], "heat_capacity_weighted_anharmonic_linewidth_percent_of_frequency": 2.5, "cubic_forces_at_classical_thermal_displacements_percent_of_harmonic": 14, "four_phonon_percent_of_heat_carrying_phonons_scattering": 20, "tunnelling_percent_of_conductivity": 27}, "structure": {"cell": {"a": 9.788, "b": 6.029, "c": 12.696, "beta": 100.23}, "sites": [["Ca", "4e", 0, 0.119, 0.25], ["Ca", "8f", 0.0646, 0.2399, 0.9989], ["Ca", "8f", 0.1534, 0.4142, 0.7163], ["Si", "8f", 0.2233, 0.37, 0.4241], ["N", "8f", 0.0584, 0.4566, 0.3727], ["N", "8f", 0.1511, 0.0419, 0.6478], ["N", "8f", 0.2242, 0.0689, 0.4376]], "relaxed_in": "r²SCAN", "starting_structure": "a calculated one from the Materials Project"}, "ground_state": {"method": "r²SCAN", "program": "dft", "energy_above_hull_meV_per_atom": 0, "magnetic_order": "none"}, "notes_on_the_results": {"notes": ["The conductivity would be 27% higher without four-phonon scattering, and 1% lower in the relaxation-time approximation.", "Our own correction for the longest sound waves, which phono3py's mesh samples poorly, gives 10% of the conductivity.", "The grains' walls are taken to scatter every phonon. The conductivity in grains includes 0.63 W/(m K) of tunnelling, which was calculated again with the walls' scattering added to the modes' widths. The values by axis within one grain include tunnelling.", "Tunnelling isn't calculated again for the mean values without four-phonon scattering and with one isotope of each element, but is held at 0.63 W/(m K).", "By the fitted force constants, the lowest optical mode at Γ is 76 cm⁻¹, moving the atoms mostly along a, with 93% of its kinetic energy on Ca (90% on Ca2); and the lowest mode of the waves that double the cell, at q = (0, 0, 1/2), is 50 cm⁻¹, with 72% of its kinetic energy on Ca (40% on Ca2 and 24% on Ca3), 17% on N and 11% on Si. A mode can be low because its atoms are heavy, so these shares needn't show which atom is held most loosely.", "A separate calculation of its harmonic spectrum, by frozen waves, found no imaginary mode at its own wavevectors."]}, "run_times": {"this_property": ["Drawing of randomly displaced supercells: 3 s on 4 vCPUs (Intel Xeon).", "r²SCAN single point, 72 runs: from 7 s (78 atoms, 4 k-points) to 31 s (130 atoms, 6 k-points) on 16 vCPUs (AMD EPYC), summing to 18 min.", "r²SCAN single point, 2 runs (78 atoms, 2 k-points): 15 s each on 4 vCPUs (AMD EPYC).", "r²SCAN DFPT permittivity and Born charges with their ground state (26 atoms, 50 k-points, further k-points of its own for the field's response): 34 s on 16 vCPUs (AMD EPYC).", "phono3py and FourPhonon, phonon Boltzmann transport with three-phonon scattering and randomly sampled four-phonon processes, after a fit of force constants to given forces (26 atoms, 210 three-phonon q-points): 7.3 min on 16 vCPUs (Intel Xeon).", "Together these used 6.9 vCPU-hours."]}}